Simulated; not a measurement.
{"formula": "Ba3Mg2Au4In2", "space_group": "P-3m1", "property": "optical response and colour of a metal", "method": {"name": "r²SCAN", "program": "dft", "known_error": "In our tests on 21 metals, its reflectance near 633 nm missed the measured one by 4 percentage points in the median, but by 19 to 28 in copper, TiN and AuAl₂, and in an earlier test by 38 in VN."}, "notes": ["The spectrum is that of independent particles, without local fields or spin–orbit coupling. The free electrons' damping isn't calculated, but taken as 0.1 eV. The transitions between bands are smeared by 0.1 eV, and their lifetimes, which would smooth peaks and dips, are left out.", "A reflectance is a flat surface's at normal incidence, and the colour is that of its mirror reflection in daylight. They and ε are means over polarisations. The film is free-standing and has that mean ε, and the sunlight is AM1.5G. The sphere is far smaller than the wavelength, and a value for a range is a mean over photon energy.", "r²SCAN puts the filled d bands of Au too high, so any transitions from them begin too low, in a true metal by some tenths of an eV.", "The lowest plasmon is taken as the first energy at which ε₁ rises through zero with an ε₂ under 2, or under 5 if that zero is sharp. The strongest peak of energy loss can lie far higher."], "structure": {"cell": {"a": 4.786, "c": 16.701}, "sites": [["Ba", "1a", 0, 0, 0], ["Ba", "2c", 0, 0, 0.2815], ["Mg", "2d", "1/3", "2/3", 0.4427], ["Au", "2d", "1/3", "2/3", 0.1399], ["Au", "2d", "1/3", "2/3", 0.602], ["In", "2d", "1/3", "2/3", 0.8581]], "relaxed_in": "r²SCAN", "starting_structure": "a calculated one from the Alexandria database"}, "values": {"unscreened_plasma_energy_of_free_electrons_eV": 3.57, "least_unscreened_plasma_energy_over_polarisations_eV": 2.82, "polarisation_of_plasmon_and_onset": "across c", "lowest_plasmon_eV": 7.9, "interband_onset_eV": null, "reflectance_percent": {"450 nm": 61, "550 nm": 67, "633 nm": 62, "650 nm": 62}, "permittivity_at_633_nm": {"ε1": -8.0, "ε2": 14}, "interband_ε2": {"0.5 eV": 57, "0.75 eV": 36, "1 eV": 29, "1.25 eV": 23, "1.5 eV": 19, "2 eV": 14, "3 eV": 3.0, "5 eV": 5.7}, "plasmonic_quality_−ε1/ε2_at_633_nm": 0.55, "colour_CIELAB": {"L*": 84, "a*": -4, "b*": 3, "C*": 5}, "sunlight_absorbed_by_an_opaque_piece_percent": 36, "daylight_through_a_10_nm_film_percent": 35, "width_of_hyperbolic_range_eV": 0.0, "absorption_of_a_small_sphere_in_water_um2_per_um3": {"400 to 700 nm": 37, "700 to 1350 nm": 6.3}, "mean_interband_ε2_from_800_to_2500_nm": 30}, "ground_state": {"method": "r²SCAN", "program": "dft", "energy_above_hull_meV_per_atom": 103, "magnetic_order": "none"}, "notes_on_the_results": {"notes": ["The free electrons' plasma energy is 3.57 eV (3.9 across c and 2.8 along c). The plasmon is given for light polarised across c, where the crystal conducts best. That polarisation's ε₁ first rises through zero at 3.68 eV, but with an ε₂ of 3.2 that is too damped to count as a plasmon. With such a loss a zero counts only if its width is under a fifth of its energy, and this one's width is 1.35 eV. The lowest zero that is sharp, or has little loss, is the plasmon at 7.90 eV. By axis, the lowest plasmons are: 7.90 eV (a zero at 3.68 eV is too damped) across c and none under 8 eV (a zero at 3.36 eV is too damped) along c.", "Up to 8 eV, the mean ε₂ of the transitions between bands has a local peak of 6.0 at 4.8 eV. For light polarised across c, the ε₂ of the transitions between bands is already over 1 at 0.3 eV, the lowest energy that is looked at, so no onset is given. A clear window, in which it stays under 1 just above the plasmon, is looked for only where the plasmon lies under 5 eV.", "At 633 nm, depending on the polarisation, it reflects 63% across c and 58% along c, a contrast of 5 points.", "Between 0.5 and 5 eV, a small sphere of it in water absorbs with its most prominent peak at 3.12 eV, where its cross-section for each volume is 107 μm² per μm³ and ε is −3.4 + 2.7i for the polarisation that absorbs most. The sphere's plasmon needs ε₁ near −3.5 and a small ε₂.", "From 6.12 eV to 6.60 eV, ε₁ is negative for one polarisation and positive for another, and that is the widest of several such stretches. But to count as hyperbolic it has to be larger in size than ε₂ in both, and no such range is 0.05 eV wide. Within that stretch it comes nearest at 6.36 eV, where ε is −1.1 + 2.4i across c and 1.2 + 3.1i along c."]}, "run_times": {"this_property": ["r²SCAN single point with independent-particle optics (11 atoms, 225 k-points, 182 bands, k·p interpolation between the k-points): 3.7 min on 4 vCPUs (Intel Xeon)."]}}